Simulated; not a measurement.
{"material": "MgAu on ZnO(10-10)", "family": "contacts to zinc oxide and gallium oxide", "design": {"semiconductor": "ZnO", "face": "(10-10)", "contact": "MgAu"}, "name": "MgAu on ZnO(10-10)", "semiconductor": "ZnO", "semiconductor_face": "(10-10)", "contact": "MgAu", "contact_structure": "relaxed from COD 1510230", "contact_space_group": "Pm-3m", "spin": "none, so any magnetic order is left out", "terminating_element": null, "segregated_element": null, "method": "Periodic cells of alternating semiconductor and contact, each with two interfaces and its own orientation of the contact, which takes the strain. The learned potential PET-MAD chose each cell's endings and arrangement. Our DFT code then relaxed all but the semiconductor's middle in r²SCAN (PAW, 480 eV). A barrier joins r²SCAN's Fermi level to the bulk's HSE06 band edges through the electrostatic potential in that middle, with spin–orbit coupling in the valence edge. It and the interface energy are means of the cell's two interfaces. The interface energy is against the bulk semiconductor and the strained contact, whose strain energy is the learned potential's, at the chemical potentials given, which are in the middle of any range that is left free, and against the pure element for any added atoms. That with no reservoir has each cell at the potentials that favour it least, of those that the two crystals allow. A relaxation has settled once its forces are under 0.12 eV/Å and the next step promises under 0.03 eV, or once they are under 0.35 eV/Å and two steps have gained under 0.03 eV.", "check_against_measurements": {"summary": "This method failed its comparison with measurements on such contacts. Against published electron barriers of 28 contacts on ZnO and β-Ga₂O₃, it was 0.57 eV off (root mean square), and 0.28 eV too low on average. The difference between two contacts was 0.75 eV off, which is worse than the 0.25 eV of predicting none, as it makes barriers vary with the metal far more than measured ones do. Compounds and interface energies are unchecked. That comparison came before the search was made to favour stoichiometric faces, and a rerun of most of its cases was still worse than predicting none. The calculated gaps of ZnO and β-Ga₂O₃ are only 2.50 and 4.19 eV, against a measured 3.35 (as quoted in Allen's thesis, University of Canterbury, 2008) and 4.88 (as quoted by Mock et al., Physical Review B 96, 245205, 2017), so hole barriers are probably too low. So these values are this method's, and aren't known to be a real contact's.", "properties": {}}, "notes": ["every interface is clean and at 0 K; the search lets the outer 3 to 4 Å of each crystal mix, which for a reactive metal can take up most or all of the contact, as that may be only 11 Å thick", "the search is short and can miss the lowest arrangement, and the barriers have no image lowering or band bending", "the k-mesh is shifted to leave out the zone's centre, so states at a band's very edge aren't sampled; a negative barrier means that the Fermi level lies in the band, and its size is rough", "VASP supplied the band edges' small steps from the k-mesh to the true extrema, and the spin–orbit shift", "in choosing the cells, any more or less O than a stoichiometric face has was priced at whichever end of the semiconductor's range of chemical potentials favours it least"], "caution": "Some of these results are doubtful; see the notes after them.", "electron_barrier_eV": -0.03, "hole_barrier_eV": 2.53, "hse06_band_gap_eV": 2.5, "interface_energy_J_per_m2": -2.21, "interface_energy_with_no_reservoir_J_per_m2": -0.16, "values_are": "means over the cells", "cells_without_a_result": 0, "barrier_standard_error_eV": 0.27, "barrier_standard_error_is": "from the 0.27 eV by which such a contact's cells usually scatter", "chemical_potentials_against_the_elements_eV": {"Zn": -1.64, "O": -1.64, "Mg": -0.61, "Au": -0.61}, "cells": [{"contact_face": "(100)", "contact_strains_percent": [6.5, -1.0], "area_angstrom2": 67.7, "formula": "Au24Mg31O64Zn56", "electron_barrier_eV": -0.03, "hole_barrier_eV": 2.53, "interface_energy_J_per_m2": -2.21, "rough_electron_barriers_at_the_semiconductors_upper_and_lower_faces_from_the_field_in_its_middle_eV": [-0.18, 0.12], "k_mesh": [4, 4, 1], "largest_force_eV_per_angstrom": 0.065, "relaxation_settled": true, "thickest_mixed_layer_angstrom": 1.1, "contact_atoms": 55, "contact_atoms_over_3.6_angstrom_from_the_semiconductors": 32, "structure_from_the_learned_potential": {"lattice_angstrom": [[6.478, 0.0, 0.0], [0.0, 10.451, 0.0], [1.635, 5.122, 35.634]], "species": ["Mg", "Mg", "Mg", "Mg", "Mg", "Mg", "Au", "Au", "Au", "Au", "Au", "Au", "Mg", "O", "Mg", "O", "Mg", "Zn", "Mg", "O", "O", "Zn", "O", "Mg", "O", "Mg", "O", "O", "Zn", "Zn", "O", "O", "O", "Zn", "Zn", "Zn", "O", "O", "O", "O", "O", "Zn", "Zn", "Zn", "Zn", "Zn", "O", "Zn", "O", "Zn", "O", "Zn", "O", "Zn", "O", "Zn", "O", "Zn", "O", "Zn", "O", "Zn", "O", "Zn", "O", "Zn", "O", "Zn", "O", "Zn", "O", "Zn", "O", "Zn", "O", "Zn", "O", "Zn", "O", "Zn", "O", "Zn", "O", "Zn", "O", "Zn", "O", "Zn", "O", "Zn", "O", "Zn", "O", "Zn", "O", "Zn", "O", "Zn", "O", "Zn", "O", "Zn", "O", "Zn", "O", "Zn", "O", "Zn", "O", "Zn", "Zn", "Zn", "Zn", "O", "O", "O", "O", "O", "O", "O", "O", "Zn", "Zn", "Zn", "Zn", "Zn", "Zn", "Mg", "Zn", "O", "O", "O", "O", "O", "O", "O", "O", "Zn", "Mg", "Zn", "Mg", "Mg", "Mg", "Mg", "Mg", "Au", "Au", "Au", "Au", "Au", "Au", "Mg", "Mg", "Mg", "Mg", "Mg", "Mg", "Au", "Au", "Au", "Au", "Au", "Au", "Mg", "Mg", "Mg", "Mg", "Mg", "Mg", "Au", "Au", "Au", "Au", "Au", "Au"], "cartesian_positions_angstrom": [[3.213, 8.134, -14.41], [3.207, 1.277, -14.328], [6.466, 1.242, -14.26], [6.468, 8.146, -14.19], [3.223, 4.416, -14.091], [6.464, 4.439, -14.023], [4.756, 9.99, -12.982], [4.78, 6.3, -12.938], [1.676, 6.304, -12.934], [1.673, 10.016, -12.89], [4.823, 2.584, -12.572], [1.624, 2.606, -12.561], [3.243, 8.108, -11.435], [1.618, 3.274, -10.289], [4.858, 5.158, -10.297], [4.87, 3.213, -10.279], [1.622, 5.212, -10.288], [1.636, 10.353, -10.261], [4.838, 10.399, -10.207], [1.761, 8.358, -10.122], [4.709, 8.431, -10.119], [3.226, 2.61, -9.429], [6.467, 5.838, -9.417], [0.025, 2.564, -9.419], [0.014, 0.564, -9.394], [6.464, 7.813, -9.413], [3.252, 5.796, -9.348], [3.22, 0.616, -9.348], [3.253, 7.705, -8.929], [6.474, 5.201, -7.519], [0.003, 3.22, -7.539], [6.475, 8.433, -7.512], [3.239, 3.19, -7.504], [0.008, 10.417, -7.471], [3.24, 5.15, -7.441], [3.228, 0.048, -7.441], [3.237, 8.522, -7.24], [1.61, 5.836, -6.564], [4.866, 5.839, -6.56], [4.879, 0.63, -6.557], [1.595, 0.636, -6.54], [4.879, 2.615, -6.561], [1.602, 2.62, -6.553], [1.558, 7.821, -6.475], [4.917, 7.824, -6.471], [4.859, 0.019, -4.668], [4.867, 8.489, -4.641], [4.86, 5.223, -4.663], [4.859, 3.245, -4.693], [1.618, 0.013, -4.659], [1.611, 8.484, -4.644], [1.618, 5.226, -4.664], [1.62, 3.249, -4.688], [3.239, 7.846, -3.74], [3.239, 5.866, -3.74], [3.239, 2.62, -3.74], [3.239, 0.64, -3.74], [6.478, 7.846, -3.74], [6.478, 5.866, -3.74], [6.478, 2.62, -3.74], [6.478, 0.64, -3.74], [6.478, 0.008, -1.87], [6.478, 8.479, -1.87], [6.478, 5.233, -1.87], [6.478, 3.253, -1.87], [3.239, 0.008, -1.87], [3.239, 8.479, -1.87], [3.239, 5.233, -1.87], [3.239, 3.253, -1.87], [4.858, 7.846, -0.935], [4.858, 5.866, -0.935], [4.858, 2.62, -0.935], [4.858, 0.64, -0.935], [1.619, 7.846, -0.935], [1.619, 5.866, -0.935], [1.619, 2.62, -0.935], [1.619, 0.64, -0.935], [1.619, 0.008, 0.935], [1.619, 8.479, 0.935], [1.619, 5.233, 0.935], [1.619, 3.253, 0.935], [4.858, 0.008, 0.935], [4.858, 8.479, 0.935], [4.858, 5.233, 0.935], [4.858, 3.253, 0.935], [6.478, 7.846, 1.87], [6.478, 5.866, 1.87], [6.478, 2.62, 1.87], [6.478, 0.64, 1.87], [3.239, 7.846, 1.87], [3.239, 5.866, 1.87], [3.239, 2.62, 1.87], [3.239, 0.64, 1.87], [3.239, 0.008, 3.74], [3.239, 8.479, 3.74], [3.239, 5.233, 3.74], [3.239, 3.253, 3.74], [6.478, 0.008, 3.74], [6.478, 8.479, 3.74], [6.478, 5.233, 3.74], [6.478, 3.253, 3.74], [1.62, 7.85, 4.666], [1.619, 5.87, 4.663], [1.62, 2.621, 4.66], [1.62, 0.641, 4.674], [4.858, 7.85, 4.666], [4.858, 5.869, 4.663], [4.858, 2.621, 4.661], [4.857, 0.641, 4.674], [1.616, 10.444, 6.518], [4.857, 5.221, 6.506], [1.62, 5.221, 6.505], [4.86, 10.444, 6.518], [4.86, 8.464, 6.559], [4.856, 3.237, 6.554], [1.623, 3.237, 6.554], [1.619, 8.464, 6.559], [0.0, 5.841, 7.442], [-0.001, 0.625, 7.459], [3.239, 5.846, 7.44], [3.238, 0.619, 7.475], [0.001, 2.602, 7.458], [3.24, 7.828, 7.475], [6.478, 7.821, 7.481], [3.239, 2.604, 7.473], [0.002, 5.155, 9.264], [3.241, 5.17, 9.264], [0.001, 10.456, 9.297], [3.24, 10.443, 9.316], [0.003, 8.476, 9.367], [3.24, 8.456, 9.375], [0.003, 3.168, 9.383], [3.241, 3.188, 9.386], [4.862, 5.845, 10.156], [1.618, 5.842, 10.16], [4.87, 0.611, 10.288], [1.608, 0.611, 10.289], [4.871, 7.821, 10.35], [4.856, 2.595, 10.346], [1.611, 7.818, 10.35], [1.627, 2.596, 10.349], [4.848, 10.181, 12.012], [1.628, 10.177, 12.01], [1.63, 5.596, 12.073], [4.87, 5.604, 12.067], [0.008, 7.918, 12.861], [0.004, 3.535, 12.788], [3.26, 3.536, 12.791], [3.248, 7.912, 12.872], [0.006, 0.902, 13.818], [3.236, 0.905, 13.822], [4.859, 9.522, 15.012], [1.619, 9.511, 15.009], [1.621, 2.938, 15.01], [1.614, 6.392, 14.95], [4.852, 6.379, 14.945], [4.862, 2.935, 15.016], [0.004, 4.655, 16.543], [-0.011, 1.069, 16.676], [-0.018, 7.951, 16.634], [3.234, 4.651, 16.547], [3.24, 1.062, 16.674], [3.251, 7.954, 16.632], [4.85, 2.827, 18.154], [4.857, 9.776, 18.202], [4.852, 6.279, 18.223], [1.62, 2.815, 18.168], [1.613, 9.766, 18.16], [1.621, 6.296, 18.208], [0.026, 4.544, 19.68], [0.031, 1.023, 19.733], [0.03, 8.108, 19.743], [3.203, 4.551, 19.731], [3.202, 1.017, 19.732], [3.205, 8.117, 19.737]]}, "structure_relaxed_in_r2scan": {"lattice_angstrom": [[6.478, 0.0, 0.0], [0.0, 10.451, 0.0], [1.638, 5.055, 35.671]], "species": ["Mg", "Mg", "Mg", "Mg", "Mg", "Mg", "Au", "Au", "Au", "Au", "Au", "Au", "Mg", "O", "Mg", "O", "Mg", "Zn", "Mg", "O", "O", "Zn", "O", "Mg", "O", "Mg", "O", "O", "Zn", "Zn", "O", "O", "O", "Zn", "Zn", "Zn", "O", "O", "O", "O", "O", "Zn", "Zn", "Zn", "Zn", "Zn", "O", "Zn", "O", "Zn", "O", "Zn", "O", "Zn", "O", "Zn", "O", "Zn", "O", "Zn", "O", "Zn", "O", "Zn", "O", "Zn", "O", "Zn", "O", "Zn", "O", "Zn", "O", "Zn", "O", "Zn", "O", "Zn", "O", "Zn", "O", "Zn", "O", "Zn", "O", "Zn", "O", "Zn", "O", "Zn", "O", "Zn", "O", "Zn", "O", "Zn", "O", "Zn", "O", "Zn", "O", "Zn", "O", "Zn", "O", "Zn", "O", "Zn", "O", "Zn", "Zn", "Zn", "Zn", "O", "O", "O", "O", "O", "O", "O", "O", "Zn", "Zn", "Zn", "Zn", "Zn", "Zn", "Mg", "Zn", "O", "O", "O", "O", "O", "O", "O", "O", "Zn", "Mg", "Zn", "Mg", "Mg", "Mg", "Mg", "Mg", "Au", "Au", "Au", "Au", "Au", "Au", "Mg", "Mg", "Mg", "Mg", "Mg", "Mg", "Au", "Au", "Au", "Au", "Au", "Au", "Mg", "Mg", "Mg", "Mg", "Mg", "Mg", "Au", "Au", "Au", "Au", "Au", "Au"], "cartesian_positions_angstrom": [[3.211, 8.184, -14.426], [3.21, 1.308, -14.341], [6.465, 1.266, -14.278], [6.465, 8.195, -14.237], [3.219, 4.436, -14.067], [6.463, 4.458, -14.014], [4.764, 10.012, -12.964], [4.791, 6.321, -12.911], [1.652, 6.335, -12.911], [1.665, 10.035, -12.888], [4.828, 2.586, -12.566], [1.616, 2.59, -12.55], [3.238, 8.146, -11.422], [1.616, 3.29, -10.291], [4.857, 5.177, -10.312], [4.875, 3.23, -10.283], [1.623, 5.229, -10.306], [1.632, 10.364, -10.28], [4.842, 10.41, -10.219], [1.765, 8.375, -10.09], [4.706, 8.446, -10.096], [3.226, 2.624, -9.435], [6.467, 5.846, -9.413], [0.026, 2.578, -9.422], [0.016, 0.583, -9.392], [6.464, 7.823, -9.412], [3.251, 5.803, -9.348], [3.221, 0.631, -9.356], [3.256, 7.718, -8.92], [6.476, 5.208, -7.533], [0.004, 3.225, -7.534], [6.475, 8.439, -7.502], [3.239, 3.196, -7.495], [0.011, 10.423, -7.488], [3.24, 5.155, -7.457], [3.228, 0.053, -7.463], [3.238, 8.531, -7.218], [1.612, 5.841, -6.563], [4.865, 5.844, -6.559], [4.879, 0.632, -6.557], [1.598, 0.638, -6.541], [4.879, 2.617, -6.565], [1.602, 2.622, -6.557], [1.559, 7.825, -6.479], [4.917, 7.829, -6.473], [4.859, 0.019, -4.68], [4.868, 8.49, -4.634], [4.86, 5.223, -4.676], [4.859, 3.244, -4.686], [1.619, 0.013, -4.671], [1.61, 8.485, -4.637], [1.618, 5.227, -4.677], [1.619, 3.249, -4.681], [3.239, 7.846, -3.74], [3.239, 5.866, -3.74], [3.239, 2.62, -3.74], [3.239, 0.64, -3.74], [6.478, 7.846, -3.74], [6.478, 5.866, -3.74], [6.478, 2.62, -3.74], [6.478, 0.64, -3.74], [6.478, 0.008, -1.87], [6.478, 8.479, -1.87], [6.478, 5.233, -1.87], [6.478, 3.253, -1.87], [3.239, 0.008, -1.87], [3.239, 8.479, -1.87], [3.239, 5.233, -1.87], [3.239, 3.253, -1.87], [4.858, 7.846, -0.935], [4.858, 5.866, -0.935], [4.858, 2.62, -0.935], [4.858, 0.64, -0.935], [1.619, 7.846, -0.935], [1.619, 5.866, -0.935], [1.619, 2.62, -0.935], [1.619, 0.64, -0.935], [1.619, 0.008, 0.935], [1.619, 8.479, 0.935], [1.619, 5.233, 0.935], [1.619, 3.253, 0.935], [4.858, 0.008, 0.935], [4.858, 8.479, 0.935], [4.858, 5.233, 0.935], [4.858, 3.253, 0.935], [6.478, 7.846, 1.87], [6.478, 5.866, 1.87], [6.478, 2.62, 1.87], [6.478, 0.64, 1.87], [3.239, 7.846, 1.87], [3.239, 5.866, 1.87], [3.239, 2.62, 1.87], [3.239, 0.64, 1.87], [3.239, 0.008, 3.74], [3.239, 8.479, 3.74], [3.239, 5.233, 3.74], [3.239, 3.253, 3.74], [6.478, 0.008, 3.74], [6.478, 8.479, 3.74], [6.478, 5.233, 3.74], [6.478, 3.253, 3.74], [1.62, 7.85, 4.671], [1.619, 5.87, 4.663], [1.62, 2.622, 4.666], [1.62, 0.643, 4.668], [4.858, 7.85, 4.671], [4.858, 5.87, 4.663], [4.858, 2.622, 4.665], [4.857, 0.643, 4.668], [1.618, 10.45, 6.521], [4.857, 5.233, 6.517], [1.622, 5.233, 6.518], [4.86, 10.451, 6.52], [4.858, 8.471, 6.551], [4.856, 3.25, 6.544], [1.622, 3.251, 6.544], [1.619, 8.471, 6.551], [0.0, 5.853, 7.446], [0.0, 0.641, 7.449], [3.24, 5.862, 7.445], [3.239, 0.638, 7.462], [0.0, 2.621, 7.46], [3.239, 7.844, 7.491], [6.477, 7.832, 7.488], [3.239, 2.622, 7.474], [0.001, 5.193, 9.291], [3.241, 5.207, 9.29], [-0.0, 10.474, 9.292], [3.24, 10.472, 9.318], [-0.003, 8.501, 9.352], [3.24, 8.486, 9.37], [-0.0, 3.202, 9.364], [3.24, 3.219, 9.368], [4.862, 5.872, 10.187], [1.619, 5.878, 10.178], [4.874, 0.649, 10.271], [1.605, 0.647, 10.27], [4.869, 7.856, 10.358], [4.855, 2.629, 10.326], [1.607, 7.86, 10.35], [1.624, 2.628, 10.324], [4.846, 10.239, 12.009], [1.634, 10.237, 12.01], [1.624, 5.628, 12.093], [4.864, 5.61, 12.103], [-0.009, 7.948, 12.854], [0.023, 3.512, 12.758], [3.226, 3.51, 12.762], [3.256, 7.926, 12.894], [0.001, 0.88, 13.836], [3.24, 0.884, 13.845], [4.861, 9.513, 15.061], [1.618, 9.514, 15.06], [1.62, 2.858, 15.078], [1.619, 6.401, 15.004], [4.854, 6.385, 15.013], [4.86, 2.879, 15.056], [0.011, 4.614, 16.578], [-0.012, 1.031, 16.681], [0.001, 7.966, 16.684], [3.225, 4.617, 16.584], [3.251, 1.02, 16.682], [3.236, 7.971, 16.691], [4.852, 2.803, 18.169], [4.862, 9.763, 18.245], [4.854, 6.273, 18.235], [1.624, 2.795, 18.202], [1.614, 9.768, 18.208], [1.621, 6.272, 18.233], [0.011, 4.546, 19.726], [0.023, 1.043, 19.753], [0.031, 8.086, 19.772], [3.22, 4.555, 19.767], [3.214, 1.025, 19.751], [3.206, 8.101, 19.773]]}}], "notes_on_the_results": {"notes": ["in cell 1 one or more of the contact's atoms have at least four O neighbours, as in their oxide, which the mixed layer's thickness can miss; the barrier is that of this reacted interface", "in cell 1 the two interfaces together hold much more O than the semiconductor's formula gives, as the search could add and remove atoms; a real contact with less O to draw on could have another barrier", "at electron barriers under 0.37 eV the Fermi level is inside r²SCAN's own conduction band, whose electrons may hold the barrier up", "a negative interface energy may mean that the two crystals gain by reacting, or may come from where a free chemical potential was put in its range. The barrier is that of the arrangements found, and another search could give a different one", "the search could add or remove atoms at the chemical potentials given, as if from a reservoir, and the interface energy includes what that gained; had the two crystals been their only source, with pure elements left over, the same cells would give −0.16 J/m², or less if those elements reacted in turn"]}, "run_times": ["structure search with the learned potential PET-MAD (175 atoms): 881 s on 16 vCPUs (AMD EPYC).", "r²SCAN relaxation in our DFT code (175 atoms): 226 s on 16 vCPUs (Intel Xeon).", "r²SCAN single point in our DFT code (175 atoms): 1,182 s on 16 vCPUs (Intel Xeon)."]}